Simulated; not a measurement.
{"formula": "LaY2Se4", "space_group": "Cmcm", "property": "band gap", "method": {"name": "HSE06, without phonons or spin–orbit coupling", "program": "dft", "known_error": "In our tests HSE06 closed several narrow gaps, of up to 0.3 eV, and an optical one of 0.75 eV. A zero can also be false where the real crystal has a lower symmetry."}, "notes": ["The calculation keeps the crystal's symmetry, so it could miss a gap that needs orbitals or charges to order, or atoms to pair."], "structure": {"cell": {"a": 4.065, "b": 13.415, "c": 13.788}, "sites": [["La", "4c", 0, 0.1202, 0.25], ["Y", "8f", 0, 0.3687, 0.066], ["Se", "4a", 0, 0, 0], ["Se", "4c", 0, 0.4558, 0.25], ["Se", "8f", 0, 0.2726, 0.6198]], "relaxed_in": "r²SCAN+rVV10", "starting_structure": "a calculated one from the Alexandria database"}, "values": {"band_gap_eV": 0.0}, "ground_state": {"method": "r²SCAN+rVV10", "program": "dft", "energy_above_hull_meV_per_atom": 1, "band_gap_eV": 0.0, "magnetic_order": "none"}, "run_times": {"this_property": ["HSE06 single point with band energies (14 atoms, 40 k-points, bands at 5 k-points): 39 s on 16 vCPUs (AMD EPYC)."]}}